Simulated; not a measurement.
{"formula": "LaHfIr2Al", "space_group": "I-4m2", "property": "Mössbauer parameters", "of": {"nucleus": "193Ir"}, "method": {"name": "r²SCAN", "program": "dft", "known_error": "These runs use's own PAW data, which differ from the ground state's."}, "notes": ["Spin–orbit coupling is left out, which can move the gradients at and beside Hf and Ir. In our tests it moved some heavy elements' by next to nothing, and Bi's in Bi₂Se₃ by over half."], "structure": {"cell": {"a": 4.192, "c": 11.733}, "sites": [["La", "2a", 0, 0, 0], ["Hf", "2c", 0, 0.5, 0.25], ["Ir", "4e", 0, 0, 0.3855], ["Al", "2d", 0, 0.5, 0.75]], "relaxed_in": "r²SCAN", "starting_structure": "a calculated one from the Alexandria database"}, "values": {"sites": {"Ir": {"isomer_shift_mm_per_s": 2.1, "quadrupole_splitting_mm_per_s": -5.03, "Vzz_1e21_V_per_m2": -29.8, "asymmetry": 0.77, "Vzz_axis": "along c (towards a neighbouring Ir)"}}}, "ground_state": {"method": "r²SCAN", "program": "dft", "energy_above_hull_meV_per_atom": 10, "magnetic_order": "none"}, "notes_on_the_results": {"notes": ["The parameters are for atoms at rest. Velocities are for the γ ray of 73 keV. The splitting has the sign of eQVzz, for the ground level's tabulated quadrupole moment Q of +751 mb (Stone, IAEA, INDC(NDS)-0833, 2021).", "By Löwdin's projections in the DFT code, Ir's d orbitals hold 8.08 electrons, and dxy + dx²−y² − (dxz + dyz)/2 − dz² is +0.11, with z along the axis of Vzz. These counts move charge from anions to cations, so they compare only between sites with like neighbours, and to about 0.03 electron. A positive imbalance makes Vzz more positive, but uneven p orbitals, which aren't counted, often outweigh it.", "The isomer shift is against Ir metal, from the density at the nucleus by a straight line that is fitted to the measured shifts of 7 sites. So few sites make the known error itself unsure, and five of them are complex ions, which we calculated in salts of our own choice."]}, "run_times": {"this_property": ["r²SCAN single point with electric field gradients (5 atoms, 4,000 k-points): 2.2 min on 4 vCPUs (Intel Xeon).", "r²SCAN single point with electric field gradients on a coarser k-mesh as a check (5 atoms, 1,944 k-points): 38 s on 4 vCPUs (Intel Xeon).", "r²SCAN single point (5 atoms, 864 k-points): 18 s on 4 vCPUs (AMD EPYC).", "Together these used 13 vCPU-minutes."]}}